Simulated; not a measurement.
{"fragment": "Ru(EtCp)(dmpd)", "formula": "RuC14H20", "covered_by": "H*, 16 in the cell, or 10.1 a nm²", "abbreviations": {"dmpd": "2,4-dimethylpentadienyl, C7H11", "EtCp": "ethylcyclopentadienyl, C7H9"}, "face": "Ru(0001)", "about": "Part of a network of reactions for the thermal atomic layer deposition of Ru on itself. The slab was cut from the crystal at rev-vdW-DF2's lattice (a = 2.711, c = 4.276 Å), and is 6.4 Å thick, with its lowest 50% of atoms held. In rev-vdW-DF2's tests of this slab with Cl, CO and an adatom, a finer k-mesh than the energies' moved an energy of adsorption by up to 0.01 eV (0.5%), a wider cell (where the site was the same) by 0.01 eV (0.6%), and more held layers by 0.07 eV (3.3%), where the percentages are of those energies' mean size.", "method": "Plane-wave PAW DFT in our DFT code. rev-vdW-DF2 made the structures and vibrations, from starts that learned potentials proposed, and r²SCAN+rVV10, optB88-vdW and RPBE are single points on those structures. optB88-vdW is close kin to rev-vdW-DF2, so their agreement shows little. RPBE has no dispersion, so it binds large fragments too weakly, to the slab and to each other. A star marks what is adsorbed. Energies are electronic, with no zero-point energy unless they say so. PET-MAD ran with D3 dispersion. The slab is Ru100, with its lowest 50 atoms held, in a cell of 1.59 nm² by 27.5 Å, with a dipole correction. Its k-mesh is 2×2 shifted for structures and 3×3 shifted for energies, which are extrapolated from a Gaussian smearing of 0.2 eV. Each energy had a search for lower electronic states. rev-vdW-DF2's also tested for a magnet, and the other methods have spin only where it found one. In a bond or a structure the slab's atoms are marked (s) and the layer's (l), and z is from the slab's highest atom under the layer alone. Atoms count as bonded within 1.22 times the sum of their covalent radii plus 0.1 Å, and hollows of different stacking aren't told apart. Wavenumbers are with the slab held still, so by the reduced mass the stretch of a bond to one of its atoms is too low, by up to about half where that atom is much the lighter. The layer is held still too, so the stretch of a heavy atom's bond to one of its light atoms can be several times too low. The layer's copies are spectators, and whatever the equation names is added to them. Every structure has that same count, which stay whole on the slab but are arranged anew, and its energy is taken against the layer alone, as its own search arranged it, which needn't be the lowest way. What is added can squeeze the spectators into the rest of a small cell, which can cost more than on a wide face at this coverage. Only a metal atom that is added, bare or in a complex, may bond to spectators, and not if one of its ligands is their like. Any other bond to one counts as another species, and so as another step. Whether such a layer would form, or last at a process's temperature, isn't tested here.", "the_layer_alone_in_rev-vdW-DF2": {"copies_by_their_bonds": {"H to 3 Ru": 16}}, "known_errors": ["Against 9 binding energies of H, O and small molecules on Ru, Rh and Ir, derived from measurements, the mean absolute error was 0.33 eV (29% of the mean size) in rev-vdW-DF2, 0.49 (43%) in r²SCAN+rVV10, 0.33 (29%) in optB88-vdW and 0.29 (25%) in RPBE. In rev-vdW-DF2, all of them were too strong. RPBE's error is mostly that of NH₃ and two alkanes, which it binds too weakly or not at all. In rev-vdW-DF2, 7 differences between them of over 0.2 eV (0.61 on average) were 25% off, and 100% had the right sign. So rev-vdW-DF2 missed our pass mark (0.2 eV and 25%, with differences under 50% off and 85% right in sign). Trends between faces are barely tested. No measured case had a halogen, a precursor or a large ligand, or was on Mo or a compound.", "In all 26 whole reactions that were checked against tabulated enthalpies (of metal halides, carbonyls and RuO₄), all four methods put the way from the gaseous precursor to the film too far uphill, by a mean 1.6 to 1.9 eV a molecule (47% to 57% of the mean size). Their spread doesn't show this error, and how it's shared among the steps is unknown.", "That check is of clean faces. Among spectators only two values were checked, water's binding among O on Ru and CO's barrier to burning among O on Rh (with 0.44 of a layer, against the measured 0.5), and the mean absolute error was 0.18 eV (20% of the mean size) in rev-vdW-DF2, 0.33 (37%) in r²SCAN+rVV10, 0.18 (21%) in optB88-vdW and 0.27 (30%) in RPBE. These are too few for a pass.", "A lower arrangement may exist. A fragment that is no step's reactant has seldom had such a start.", "Of 161 random states and tops on covered faces, a search twice as long from another seed found one lower by over 0.1 eV for 29 (18%), by 1.12 eV at most, and only a higher one for 25. It found one for 1 of the 2 that had none.", "In 14 random cases with no spin in the narrower cells, VASP's r²SCAN+rVV10 gave the saddles' heights over their two ends within 0.008 eV of this program's on average (1.0% of their mean size), and 0.04 eV at worst."], "search": "The learned potential PET-MAD relaxed 56 starts, and then 32 changes to the lowest. The starts brought the free molecule down onto the layer or into a hole in it, or took its poses from the clean face, so a lower form may lie behind a barrier. Another learned potential relaxed the lowest again. DFT relaxed 6 of the proposed structures.", "reaction": "Ru(EtCp)(dmpd)(g) → Ru(EtCp)(dmpd)*", "its_energy_eV": {"covered": {"rev-vdW-DF2": -1.31, "r²SCAN+rVV10": -1.65, "optB88-vdW": -1.44, "RPBE": 0.53, "range": "2.18 eV, 177% of their mean size (0.34 eV without RPBE)", "signs": "differ, but only by RPBE's"}, "clean": {"rev-vdW-DF2": -1.49, "r²SCAN+rVV10": -1.93, "optB88-vdW": -1.49, "RPBE": 0.62}}, "rise_from_the_clean_face_eV": {"rev-vdW-DF2": 0.19, "r²SCAN+rVV10": 0.28, "optB88-vdW": 0.06, "RPBE": -0.1, "range": "0.38 eV, 241% of their mean size (0.22 eV without RPBE)", "signs": "differ, but only by RPBE's"}, "in_rev-vdW-DF2": {"bonded": "H to 1 Ru (×2)", "bonded_on_the_clean_face": "C to 1 Ru (×2)", "bonds_to_the_slab_Å": {"H3–Ru(s)": [2.0], "H14–Ru(s)": [2.0]}, "own_bonds_Å": {"Ru1–C2": 2.18, "Ru1–C5": 2.18, "C2–C5": 1.43, "C5–C6": 1.51, "Ru1–C10": 2.22, "C5–C10": 1.43, "Ru1–C12": 2.19, "C10–C12": 1.43, "Ru1–C13": 2.18, "C12–C13": 1.43, "C12–C16": 1.51, "C20–C24": 1.53, "Ru1–C27": 2.21, "C24–C27": 1.5, "Ru1–C28": 2.19, "C27–C28": 1.44, "Ru1–C30": 2.2, "C28–C30": 1.44, "Ru1–C32": 2.2, "C30–C32": 1.44, "Ru1–C34": 2.2, "C27–C34": 1.43, "C32–C34": 1.44}, "bader_charge_e": 0.2, "bader_charges_e": {"Ru1": 0.7, "C2": -0.21, "C5": -0.06, "C6": 0.03, "C10": -0.1, "C12": -0.06, "C13": -0.2, "C16": 0.03, "C20": 0.03, "C24": 0.08, "C27": -0.08, "C28": -0.12, "C30": -0.09, "C32": -0.11, "C34": -0.1}, "work_function_eV": {"the_layer_alone": 5.28, "with_it": 3.95}, "wavenumbers_cm-1": "28 32 42 45 54 61 76 87 107 127 147 182 189 204 214 218 247 259 307 323 333 357 371 395 413 429 430 467 498 548 578 582 590 671 771 791 792 799 811 813 850 858 865 872 884 896 904 930 944 964 981 1001 1003 1009 1023 1026 1027 1032 1038 1048 1163 1200 1214 1236 1252 1302 1304 1345 1349 1353 1355 1357 1362 1380 1383 1409 1423 1426 1428 1431 1441 1447 1447 1463 1467 2648 2712 2892 2898 2937 2943 2973 2980 2981 3011 3014 3024 3027 3047 3066 3067 3121 3124 3135 3146", "to_the_nearest_spectators_Å": ["H8–H(l) 2.51", "H17–H(l) 2.53", "H25–H(l) 2.62"], "structure_Å": "Ru1 0.00 0.00 4.21; C2 0.78 1.21 2.56; H3 0.01 0.92 1.80; H4 0.87 2.29 2.70; C5 1.83 0.40 3.09; C6 3.09 1.05 3.60; H7 3.48 0.55 4.49; H8 3.88 1.00 2.82; H9 2.93 2.12 3.82; C10 1.72 -1.02 3.25; H11 2.57 -1.50 3.73; C12 0.54 -1.82 3.12; C13 -0.69 -1.31 2.61; H14 -0.82 -0.54 1.81; H15 -1.58 -1.92 2.76; C16 0.61 -3.23 3.65; H17 1.03 -3.89 2.87; H18 -0.39 -3.61 3.90; H19 1.26 -3.30 4.54; C20 -2.56 3.68 5.45; H21 -3.45 3.13 5.81; H22 -1.98 4.00 6.33; H23 -2.91 4.59 4.93; C24 -1.72 2.81 4.51; H25 -2.32 2.54 3.62; H26 -0.86 3.40 4.14; C27 -1.23 1.56 5.18; C28 0.01 1.39 5.90; H29 0.76 2.17 6.04; C30 0.07 0.05 6.40; H31 0.86 -0.37 7.01; C32 -1.13 -0.62 5.99; H33 -1.40 -1.65 6.21; C34 -1.92 0.31 5.24; H35 -2.88 0.11 4.76; Ru(s) 0.76 1.12 -0.04; Ru(s) -0.61 -1.25 -0.05; H(l) 3.43 2.69 1.01; H(l) -0.63 -4.34 1.01; H(l) -1.94 2.64 1.03"}, "run_times": ["a search for a fragment's layers with the learned potential PET-MAD (138 atoms): 2,236 s on 16 vCPUs (AMD EPYC).", "anneals by molecular dynamics, and relaxations with a learned potential, and not DFT (116 atoms): 110 s on one shared H100.", "relaxations with a learned potential, and not DFT, 2 runs (116 to 151 atoms): 1 to 2 s each on one shared H100.", "rev-vdW-DF2 relaxation of a slab in our DFT code, 11 runs (116 to 151 atoms): 65 to 1,289 s each on 16 vCPUs (AMD EPYC, Intel Xeon).", "rev-vdW-DF2 single point on a slab in our DFT code, with a search for lower electronic states, 4 runs (116 to 151 atoms): 39 to 1,311 s each on 16 vCPUs (AMD EPYC).", "a search for a fragment's poses with the learned potential PET-MAD (135 atoms): 786 s on 16 vCPUs (AMD EPYC).", "a search for a fragment's poses among spectators with the learned potential PET-MAD, 2 runs (151 atoms): 441 to 522 s each on 16 vCPUs (AMD EPYC).", "r²SCAN+rVV10 single point on a slab in our DFT code, with a search for lower electronic states, 2 runs (116 to 151 atoms): 326 to 544 s each on 16 vCPUs (AMD EPYC).", "optB88-vdW single point on a slab in our DFT code, with a search for lower electronic states, 2 runs (116 to 151 atoms): 128 to 188 s each on 16 vCPUs (AMD EPYC).", "RPBE single point on a slab in our DFT code, with a search for lower electronic states, 2 runs (116 to 151 atoms): 71 to 108 s each on 16 vCPUs (AMD EPYC).", "rev-vdW-DF2 force constants of an adsorbate by finite differences in our DFT code, 6 runs (151 atoms): 1,501 to 1,981 s each on 16 vCPUs (AMD EPYC)."]}